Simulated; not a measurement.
{"formula": "La2IrAu3Ga4", "space_group": "P-4m2", "property": "Mössbauer parameters", "of": {"nucleus": "197Au"}, "method": {"name": "r²SCAN", "program": "dft", "known_error": "Those of linear gold(I) were 11 to 38% too small, and those of square-planar gold(III) up to 1.9 mm/s off, most of all where the measured one is near zero."}, "notes": ["Spin–orbit coupling is left out, which can move the gradients at and beside Ir and Au. In our tests it moved some heavy elements' by next to nothing, and Bi's in Bi₂Se₃ by over half.", "The line was fitted to shifts from −1.47 to +2.45 mm/s, so one outside that range may be further off."], "caution": "Some of these results are doubtful; see the notes after them.", "values": {"sites": {"Au1": {"isomer_shift_mm_per_s": null, "quadrupole_splitting_mm_per_s": 0.93, "Vzz_1e21_V_per_m2": 8.8, "asymmetry": 0, "Vzz_axis": "along c"}, "Au2": {"isomer_shift_mm_per_s": null, "quadrupole_splitting_mm_per_s": -0.22, "Vzz_1e21_V_per_m2": -2.11, "asymmetry": 0.2, "Vzz_axis": "at right angles to c"}}}, "structure": {"cell": {"a": 4.381, "c": 10.561}, "sites": [["La", "2g", 0, 0.5, 0.249], ["Ir", "1a", 0, 0, 0], ["Au", "1b", 0.5, 0.5, 0], ["Au", "2g", 0, 0.5, 0.6347], ["Ga", "1c", 0.5, 0.5, 0.5], ["Ga", "1d", 0, 0, 0.5], ["Ga", "2g", 0, 0.5, 0.8762]], "relaxed_in": "r²SCAN", "starting_structure": "a calculated one from the Alexandria database"}, "ground_state": {"method": "r²SCAN", "program": "dft", "energy_above_hull_meV_per_atom": 38, "magnetic_order": "none"}, "notes_on_the_results": {"notes": ["The parameters are for atoms at rest. Velocities are for the γ ray of 77.3 keV. The splitting has the sign of eQVzz, for the ground level's tabulated quadrupole moment Q of +547 mb (Stone, IAEA, INDC(NDS)-0833, 2021). A site's number counts its element's sites in the structure's order.", "At Au1 the isomer shift comes out as +2.68 mm/s.", "At Au2 the isomer shift comes out as +4.69 mm/s.", "At Au2, a coarser mesh of k-points changes the quadrupole splitting by 0.03 mm/s.", "By Löwdin's projections in the DFT code, Au1's d orbitals hold 9.54 electrons, and dxy + dx²−y² − (dxz + dyz)/2 − dz² is 0.00, with z along the axis of Vzz; Au2's d orbitals hold 9.51 electrons, and dxy + dx²−y² − (dxz + dyz)/2 − dz² is +0.01, with z along the axis of Vzz. These counts move charge from anions to cations, so they compare only between sites with like neighbours, and to about 0.03 electron. A positive imbalance makes Vzz more positive, but uneven p orbitals, which aren't counted, often outweigh it.", "The isomer shift is against a source in Pt, from the density at the nucleus by a straight line that is fitted to the measured shifts of 12 sites. It misses those by nearly a fifth of their range, so the shift isn't given as a value."]}, "run_times": {"this_property": ["r²SCAN single point with electric field gradients (10 atoms, 1,960 k-points): 3.4 min on 4 vCPUs (Intel Xeon).", "r²SCAN single point with electric field gradients on a coarser k-mesh as a check (10 atoms, 968 k-points): 92 s on 4 vCPUs (Intel Xeon).", "r²SCAN single point (10 atoms, 432 k-points): 38 s on 4 vCPUs (AMD EPYC).", "Together these used 22 vCPU-minutes."]}}